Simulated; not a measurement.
{"formula": "Rb4LiI5", "space_group": "R-3m", "property": "effective masses", "method": {"name": "r²SCAN+rVV10 without spin–orbit coupling or phonons, as the bare bands' conductivity masses, averaged over each edge's carriers at 300 K", "program": "The DFT code and BoltzTraP2 26.3.1", "known_error": "We have no test on bands as narrow as its holes', whose masses depend strongly on the functional, and whose real carriers often hop as small polarons, while in our tests the electrons' masses of 12 semiconductors were 8% off HSE06's."}, "notes": ["A carrier's mass is the harmonic mean over directions.", "The distance to the next band is the least at one k-point, among the states within 0.1 eV of the edge.", "Spin–orbit coupling on its heavy atoms can change the masses markedly.", "Values are capped at 50 mₑ. A heavier mass is only rough, and the interpolation's noise can make it far too light.", "Coordinates of k are in the reciprocal axes of the conventional cell.", "The remaining notes are on the crystal's structure and ground state.", "The gap of a halide in r²SCAN+rVV10 is typically 25 to 35% too narrow, by our tests.", "With spin–orbit coupling a gap in r²SCAN+rVV10 is usually too narrow, so it needn't be nearer the real one than the gap without."], "structure": {"cell": {"a": 4.908, "c": 63.019}, "sites": [["Rb", "6c", 0, 0, 0.2022], ["Rb", "6c", 0, 0, 0.3935], ["Li", "3a", 0, 0, 0], ["I", "3b", 0, 0, 0.5], ["I", "6c", 0, 0, 0.0956], ["I", "6c", 0, 0, 0.3089]], "relaxed_in": "r²SCAN+rVV10", "starting_structure": "a calculated one from the Alexandria database"}, "values": {"electron_mass_mₑ": 0.34, "electron_masses_by_direction_mₑ": {"in the ab plane": 0.35, "along c": 0.32}, "electron_density_of_states_mass_mₑ": 0.33, "effective_density_of_conduction_states_at_300_K_per_cm3": 4.8e+18, "conduction_bottom_at": "Γ", "distance_to_the_next_conduction_band_eV": 0.46, "hole_mass_mₑ": 9.5, "hole_masses_by_direction_mₑ": {"in the ab plane": 6.5, "along c": "over 50"}, "hole_density_of_states_mass_mₑ": 9.3, "effective_density_of_valence_states_at_300_K_per_cm3": 7.2e+20, "valence_top_at": "near k = (0.08, 0.08, 0)", "distance_to_the_next_valence_band_eV": 0.06}, "ground_state": {"method": "r²SCAN+rVV10", "program": "dft", "energy_above_hull_meV_per_atom": 42, "magnetic_order": "none"}, "notes_on_the_results": {"notes": ["Holes, whose edge lies at a point near k = (0.08, 0.08, 0): 6.51 mₑ in the ab plane and 120 along c, with a harmonic mean of 9.51. Their density-of-states mass, with all bands and valleys, is 9.34 mₑ. At the edge's own wavevector, the next band lies 0.13 eV lower. Among the states within 0.1 eV of the edge, that vertical distance falls to about 0.06 eV."]}, "run_times": {"this_property": ["r²SCAN+rVV10 single point with band energies, 3 runs (10 atoms, 25 k-points): from 12 s (bands at 1 k-point) to 22 s (bands at 19 k-points) on 4 vCPUs (Intel Xeon), summing to 54 s.", "r²SCAN+rVV10 single point with band energies, 4 runs (10 atoms, 25 k-points): from 8 s (bands at 60 k-points) to 36 s (bands at 320 k-points) on 16 vCPUs (Intel Xeon), summing to 86 s.", "BoltzTraP2, band interpolation and Boltzmann transport (10 atoms, 13 bands, 165 irreducible k-points): 9 s on 4 vCPUs (AMD EPYC).", "Together these used 27 vCPU-minutes."]}}